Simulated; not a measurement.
{"formula": "Tl2GeSe3", "space_group": "P-1", "property": "self-trapping of a carrier as a small polaron", "of": {"carrier": "electron"}, "method": {"name": "r²SCAN+rVV10 supercell at one k-point, searched from several distortions in PBEsol, with the carrier's self-interaction avoided by taking its energy from an orbital of the distorted, neutral cell and its forces from a run with a twentieth of it", "program": "VASP 6.6.1, with our DFT code for the permittivities", "known_error": "In 34 cases in oxides and halides, of which only three were free holes, it agreed with measurement on whether a carrier traps itself."}, "notes": ["A starting distortion around a single atom was calculated for Ge and Tl, and for no other element.", "Only a few of the crystal's bonds and sites were distorted, so a trap elsewhere isn't ruled out.", "The values leave out spin–orbit coupling.", "The remaining notes are on the crystal's structure and ground state.", "The gap in r²SCAN+rVV10 is typically 20 to 30% too narrow, by our tests."], "structure": {"cell": {"a": 6.893, "b": 6.885, "c": 8.728, "alpha": 91.09, "beta": 110.97, "gamma": 113.61}, "sites": [["Tl", "2i", 0.1126, 0.4422, 0.3322], ["Tl", "2i", 0.2503, 0.1778, 0.8938], ["Ge", "2i", 0.4318, 0.0483, 0.3126], ["Se", "2i", 0.2245, 0.9656, 0.4932], ["Se", "2i", 0.2357, 0.7755, 0.0794], ["Se", "2i", 0.4842, 0.6025, 0.7353]], "relaxed_in": "r²SCAN+rVV10", "starting_structure": "a calculated one from the Materials Project"}, "values": {"trapping_energy_eV": 0.0}, "ground_state": {"method": "r²SCAN+rVV10", "program": "our DFT code", "energy_above_hull_meV_per_atom": 0, "magnetic_order": "none"}, "notes_on_the_results": {"notes": ["The supercell has 48 atoms, and its images lie 11.2 Å apart. In that cell, at one mean-value k-point, away from Γ, VASP relaxed six starting distortions with PBEsol, in which none bound the electron, and then the likeliest of them with r²SCAN+rVV10. In r²SCAN+rVV10, at that k-point, the undistorted cell's lowest empty orbital is 46% on Se, 34% on Ge and 20% on Tl, counting only what lies within spheres about the atoms, which would miss much of it if it is s-like.", "No self-trapped electron was found. From the likeliest starting structure it spread too far to count as localised in both functionals, even when the forces that it exerts on the atoms were artificially increased. So the trapping energy is given as 0. A large polaron, wider than the cell, isn't ruled out."]}, "run_times": {"this_property": ["Our DFT code, r²SCAN single point (12 atoms, 36 k-points): 15 s on 4 vCPUs (AMD EPYC).", "Our DFT code, r²SCAN single point (12 atoms, 120 k-points): 12 s on 16 vCPUs (AMD EPYC).", "Our DFT code, r²SCAN single point with band energies, 3 runs (12 atoms, 36 k-points): from 11 s (bands at 75 k-points) to 15 s (bands at 106 k-points) on 16 vCPUs (AMD EPYC), summing to 39 s.", "Our DFT code, r²SCAN DFPT Γ-point phonons, permittivity and Born charges with their ground state (12 atoms, 80 k-points, 180-point k-mesh for the density and further k-points of its own for the field's response): 2.4 min on 16 vCPUs (AMD EPYC).", "Our DFT code, r²SCAN DFPT Γ-point phonons with their ground state (12 atoms, 280 k-points): 3.2 min on 16 vCPUs (AMD EPYC)."]}}